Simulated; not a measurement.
{"formula": "Ti8N5", "space_group": "P-4m2", "property": "relaxed structure and formation energy", "method": {"name": "r²SCAN", "program": "dft", "known_error": "On compounds other than oxides and halides in our tests, it missed measured formation enthalpies by 0.06 eV per atom and volumes by 1.6% on average. Its competing phases and elements may have used any of our builds. Put on one zero, their energies agreed within 0.13 meV per atom in nine of ten, but about one magnetic run in fifty ended in another state."}, "notes": ["A learned potential took the relaxation's first steps, and DFT finished it. No distortion of lower symmetry was looked for, except any that an order of spins or orbitals brings, so the crystal may be unstable against one.", "The hull is built from a list of measured and predicted phases of these elements, in the same method. Most of those were relaxed by a learned potential and then loosely by DFT, which in a few left the potential's cell as it was.", "In our tests the cohesive energies of 22 transition metals missed by 0.4 eV per atom on average, and a compound carries its elements' errors in proportion.", "The states at the Fermi level are averaged over about 0.1 eV.", "A label such as Ti1 counts that element's sites, in the structure's order.", "The formation energy is relative to ω-Ti (lower in r²SCAN than its usual form) and N₂ molecules.", "Our list of phases has no other structure of this formula, so none was compared.", "The relaxed crystal is itself among the listed phases, one from the Materials Project."], "structure": {"cell": {"a": 4.181, "c": 8.579}, "sites": [["Ti", "2e", 0, 0, 0.2409], ["Ti", "2f", 0.5, 0.5, 0.256], ["Ti", "2g", 0, 0.5, 0.0156], ["Ti", "2g", 0, 0.5, 0.4854], ["N", "1a", 0, 0, 0], ["N", "1b", 0.5, 0.5, 0], ["N", "1c", 0.5, 0.5, 0.5], ["N", "2g", 0, 0.5, 0.2488]], "relaxed_in": "r²SCAN", "before_relaxation": {"source": "a calculated one from the Materials Project", "space_group": "P-4m2", "cell": {"a": 4.188, "c": 8.595}, "sites": [["Ti", "2e", 0, 0, 0.2414], ["Ti", "2f", 0.5, 0.5, 0.256], ["Ti", "2g", 0, 0.5, 0.0156], ["Ti", "2g", 0, 0.5, 0.4858], ["N", "1a", 0, 0, 0], ["N", "1b", 0.5, 0.5, 0], ["N", "1c", 0.5, 0.5, 0.5], ["N", "2g", 0, 0.5, 0.249]]}}, "values": {"formation_energy_eV_per_atom": -1.581, "energy_above_hull_meV_per_atom": 44, "cohesive_energy_eV_per_atom": 6.31, "band_gap_eV": 0.0, "states_at_fermi_level_per_eV_per_atom": 0.49, "unenhanced_sommerfeld_coefficient_mJ_per_K2_per_mol_of_atoms": 1.17, "density_g_per_cm3": 5.02, "volume_Å3_per_atom": 11.54, "magnetic_order": "none", "dimensions_of_bonding": 3, "is_polar": false, "nearest_neighbours_Å": {"Ti–N": 2.0}, "neighbours": {"Ti1 and Ti4": "3 N at 2.03 to 2.09 Å and 12 Ti at 2.85 to 3.14 Å", "Ti2": "4 N (3 at 2.09 and 1 at 2.20 Å) and 12 Ti at 2.87 to 3.13 Å", "Ti3": "5 N (1 at 2.00 and 4 at 2.09 Å) and 12 Ti at 2.85 to 3.13 Å", "N1 and N3": "6 Ti at 2.07 to 2.09 Å", "N2": "6 Ti (4 at 2.09 and 2 at 2.20 Å)", "N4": "6 Ti (1 at 2.00, 1 at 2.03 and 4 at 2.09 Å)"}, "lowest_mixture_of_other_formulas": [{"formula": "Ti2N", "space_group": "P4_2/mnm", "share_of_atoms": 0.577, "formation_energy_eV_per_atom": -1.458, "structure_is_from": "the Materials Project"}, {"formula": "Ti6N5", "space_group": "C2/m", "share_of_atoms": 0.423, "formation_energy_eV_per_atom": -1.854, "structure_is_from": "Alexandria"}], "energy_above_that_mixture_meV_per_atom": 44}, "notes_on_the_results": {"notes": ["Through their 3 N, Ti1 and Ti4 each share edges with 2 Ti, and corners with 11 Ti (Ti–N–Ti 90 to 180°). Through its 4 N, Ti2 shares edges with 4 Ti, and corners with 12 Ti (Ti–N–Ti 90 to 180°). Through its 5 N, Ti3 shares edges with 8 Ti, and corners with 9 Ti (Ti–N–Ti 94 to 180°).", "No lower state came from starting with parallel or opposed spins."]}, "run_times": {"relaxation_and_ground_state": ["r²SCAN single point, 10 runs (13 atoms): from 9 s (216 k-points, light settings) to 62 s (216 k-points, spin-polarised, light settings) on 4 vCPUs (AMD EPYC), summing to 4.2 min.", "r²SCAN single point, 3 runs (26 atoms, spin-polarised, light settings): from 19 s (100 k-points) to 24 s (108 k-points) on 16 vCPUs (AMD EPYC), summing to 65 s.", "r²SCAN relaxation (13 atoms, 294 k-points, 5 steps): 9 s on 16 vCPUs (AMD EPYC).", "r²SCAN single point with band energies (13 atoms, 294 k-points, bands at 158 k-points): 13 s on 16 vCPUs (AMD EPYC).", "Together these used 40 vCPU-minutes."]}}